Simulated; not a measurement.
{"formula": "FeAlO3", "space_group": "Pnma", "property": "relaxed structure and formation energy", "method": {"name": "r²SCAN+U (U = 2.5 eV on Fe)", "program": "dft", "known_error": "On oxides and halides with a U in our tests, it missed measured formation enthalpies by 0.03 eV per atom and volumes by 1% on average. Its competing phases and elements may have used any of our builds. Put on one zero, their energies agreed within 0.13 meV per atom in nine of ten, but about one magnetic run in fifty ended in another state."}, "notes": ["A learned potential took the relaxation's first steps, and DFT finished it. No distortion of lower symmetry was looked for, except any that an order of spins or orbitals brings, so the crystal may be unstable against one.", "The hull is built from a list of measured and predicted phases of these elements, in the same method. Most of those were relaxed by a learned potential and then loosely by DFT, which in a few left the potential's cell as it was.", "The energies of the metals with a U, and of O₂, F₂ and Cl₂, each have a shift that is fitted to measured formation enthalpies.", "A label such as O1 counts that element's sites, in the structure's order.", "The formation energy is relative to Fe's fitted energy, fcc Al and O₂'s fitted energy.", "The relaxed crystal is itself among the listed phases, one from the Materials Project.", "In our tests on oxides, the gap in r²SCAN with a U missed measured ones by 0.5 eV on average, and was about as often too wide as too narrow.", "r²SCAN+U can choose the wrong magnetic order, or give one to a crystal that really has none."], "structure": {"cell": {"a": 5.071, "b": 7.271, "c": 4.814}, "sites": [["Fe", "4c", 0.0635, 0.25, 0.4754], ["Al", "4a", 0, 0, 0], ["O", "4c", 0.4379, 0.25, 0.639], ["O", "8d", 0.1942, 0.572, 0.6907]], "relaxed_in": "r²SCAN+U (U = 2.5 eV on Fe)", "before_relaxation": {"source": "a calculated one from the Alexandria database", "space_group": "Pnma", "cell": {"a": 5.122, "b": 7.372, "c": 4.867}, "sites": [["Fe", "4c", 0.0605, 0.25, 0.4739], ["Al", "4a", 0, 0, 0], ["O", "4c", 0.4395, 0.25, 0.6376], ["O", "8d", 0.1949, 0.5717, 0.691]]}}, "values": {"formation_energy_eV_per_atom": -2.476, "energy_above_hull_meV_per_atom": 74, "band_gap_eV": 2.65, "gap_is_direct": true, "least_direct_gap_eV": 2.65, "density_g_per_cm3": 4.89, "volume_Å3_per_atom": 8.88, "magnetic_order": "antiferromagnetic", "kind_of_order_is_decided_in_this_method": true, "net_moment_μB_per_formula_unit": 0.0, "dimensions_of_bonding": 3, "is_polar": false, "nearest_neighbours_Å": {"Al–O": 1.86, "Fe–O": 1.96}, "neighbours": {"Fe": "8 O (6 at 1.96 to 2.25 and 2 at 2.64 Å) [1 more O at 3.03 Å]", "Al": "6 O (2 at 1.86, 2 at 1.88 and 2 at 1.96 Å) [AlO₆ octahedron, angles 86 to 94°]", "O1": "2 Al at 1.96 Å and 2 Fe at 1.96 and 2.06 Å", "O2": "2 Al at 1.86 and 1.88 Å and 3 Fe (1 at 2.01, 1 at 2.25 and 1 at 2.64 Å)"}, "shortest_distances_of_other_pairs_Å": {"Fe–Al": 2.87, "Fe–Fe": 3.34, "Al–Al": 3.5}, "lowest_mixture_of_other_formulas": [{"formula": "Al2O3", "space_group": "R-3c", "share_of_atoms": 0.5, "formation_energy_eV_per_atom": -3.397, "structure_is_from": "the Materials Project"}, {"formula": "Fe2O3", "space_group": "R-3c", "share_of_atoms": 0.5, "formation_energy_eV_per_atom": -1.703, "structure_is_from": "the Materials Project"}], "energy_above_that_mixture_meV_per_atom": 74}, "measured": ["Measured on FeAlO3 (orthorhombic, Pna21): saturation moment per atom 0.08 μB (powder, approximate, spontaneous magnetization per Fe).", "Measured on AlFeO3 (Pna21): volume 9.82 Å³/atom (30 K, diffraction)."], "notes_on_the_results": {"notes": ["Through its 8 O, Fe shares faces with 2 Al, edges with 4 Fe and 4 Al, and corners with 6 Fe and 2 Al. Through its 6 O, Al shares faces with 2 Fe, edges with 4 Fe, and corners with 2 Fe and 6 Al (Al–O–Al 136 to 139°).", "Another structure of this formula, one from the Materials Project in space group Pna2_1, lies 53 meV per atom below the crystal. That structure has a formation energy of −2.529 eV per atom and 9.9 Å³ per atom, and is listed with 40 atoms in its primitive cell. On its own mesh of k-points, that structure's gap is 2.6 eV in r²SCAN+U (a full calculation may find another magnetic order, and a gap that differs by about 1 eV). The Materials Project or the COD lists a sample in that space group.", "Occupations of the d shells' natural orbitals, out of 1 for each spin, with U = 2.5 eV on Fe: Fe, majority 1.00 × 2, 0.99 × 3 and minority 0.26, 0.22, 0.12 × 2, 0.08.", "The band gap is direct, at the zone-boundary point k = (0.5, 0, 0). Here k is in the reciprocal axes of the conventional cell."]}, "run_times": {"relaxation_and_ground_state": ["The learned potential PET-OMat, first guess at the structure, which DFT may not use (20 atoms): 13 s on 4 vCPUs (Intel Xeon).", "r²SCAN+U single point, 14 runs: from 8 s (20 atoms, 36 k-points, light settings) to 20 s (40 atoms, 16 k-points, spin-polarised, light settings) on 4 vCPUs (AMD EPYC), summing to 3.2 min.", "r²SCAN+U single point, 6 runs (spin-polarised): from 7 s (40 atoms, 16 k-points, light settings) to 20 s (20 atoms, 216 k-points) on 16 vCPUs (AMD EPYC), summing to 66 s.", "r²SCAN+U relaxation, 2 runs (20 atoms, 72 k-points, spin-polarised, 5 steps): 9 to 15 s each on 16 vCPUs (AMD EPYC).", "r²SCAN+U single point with band energies, 2 runs (20 atoms, 216 k-points, spin-polarised): 17 s (bands at 33 k-points) and 28 s (bands at 143 k-points) on 16 vCPUs (AMD EPYC).", "Together these used 50 vCPU-minutes."]}}